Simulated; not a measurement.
{"formula": "LaGeI", "space_group": "P-3m1", "property": "Bader charges", "method": {"name": "r²SCAN+rVV10, with Bader's analysis of the density", "program": "our DFT code", "known_error": "In our tests on over 100 crystals, our DFT code's and VASP's mean charges of an element differed by 0.01 e in the median, and by about 0.3 e at most, in perchlorates, where our DFT code's match a calculation with all the electrons."}, "notes": ["A Bader charge is not an oxidation state: in a salt it's usually smaller, and in an alloy it also counts how the atoms share the space.", "Our own script averages the atoms' charges, and gives any maximum of the density on a bond between two like atoms of a non-metal or metalloid to those atoms.", "Electrons between the atoms, as in an electride, count as an atom's unless the density has a maximum there.", "The values leave out spin–orbit coupling."], "values": {"mean_charges_e": {"La": 1.55, "Ge": -0.86, "I": -0.68}, "mean_basin_volumes_Å3": {"La": 23.8, "Ge": 24.5, "I": 48.7}}, "structure": {"cell": {"a": 4.39, "c": 11.65}, "sites": [["La", "2c", 0, 0, 0.1751], ["Ge", "2d", "1/3", "2/3", 0.0103], ["I", "2d", "1/3", "2/3", 0.6444]], "relaxed_in": "r²SCAN+rVV10", "starting_structure": "a calculated one from the Materials Project"}, "ground_state": {"method": "r²SCAN+rVV10", "program": "our DFT code", "energy_above_hull_meV_per_atom": 9, "magnetic_order": "none"}, "run_times": {"this_property": ["Our DFT code, r²SCAN+rVV10 single point with Bader charges (6 atoms, 605 k-points): 26 s on 4 vCPUs (AMD EPYC)."]}}